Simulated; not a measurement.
{"formula": "Sc4Ru7As6", "space_group": "Im-3m", "property": "orbital make-up of the electronic states", "method": {"name": "r²SCAN, with Löwdin's projections of the states", "program": "our DFT code", "known_error": "In our tests on 61 crystals, our DFT code and VASP agreed within 0.05 eV on a centre and 1 point on a share nine times in ten, but another choice of orbitals often changes a share by 10 to 60% of itself, and typically moves a centre by 0.1 eV, or by 0.3 for an early metal's d and 0.7 for a metal's p."}, "notes": ["Our DFT code projects the states on free atoms' orbitals, made orthogonal by Löwdin's method, and our own script averages over energy, so counts and shares are approximate.", "A shell's centre is the mean energy of the middle 80% of its filled states, over all its element's atoms, and its marks are the means around their 10% and 90% points. Its count includes its share of the bonds, so a formally empty shell has one too.", "Energies are from the Fermi level, and states are counted down to −12 eV, or −17 for Sc 3d, As 4s and As 4p. A shell may have gaps between its marks, so its centre is a mean and needn't be a level. Weight in a distant band can pull a mark far out, and the centre too.", "Densities of states are of both spins, and are converged to about 5%, except beside narrow peaks and in dips. Those at the Fermi level are averaged over about 0.1 eV, so beside a steep edge they take in its tail.", "The rest of the states lies in shells that aren't named, such as most elements' outer s, or in no orbital, as between the atoms. Most metals' empty p shells aren't projected on, so their neighbours' counts and shares take in part of that weight.", "The d shell of Sc is wide enough to take in part of the neighbours' states, so its weight in the filled states and at the Fermi level can be too high."], "caution": "The crystal's structure or ground state is in some doubt; see the notes after the results.", "values": {"filled_shells": {"Sc 3d": {"electrons_per_atom": 1.8, "centre_eV": -2.97, "lower_mark_eV": -7.3, "upper_mark_eV": -1.0}, "Ru 4d": {"electrons_per_atom": 7.4, "centre_eV": -2.7, "lower_mark_eV": -5.4, "upper_mark_eV": -0.9}, "As 4s": {"electrons_per_atom": 1.5, "centre_eV": -12.36, "lower_mark_eV": -13.3, "upper_mark_eV": -8.7}, "As 4p": {"electrons_per_atom": 3.6, "centre_eV": -4.62, "lower_mark_eV": -6.5, "upper_mark_eV": -1.6}}, "states_at_the_fermi_level_per_eV_per_atom": 0.57, "mean_states_per_eV_per_atom_in_ranges_from_the_fermi_level": {"−1.5 to 0 eV": 0.64, "−0.3 to 0 eV": 0.32, "0 to 0.3 eV": 0.74, "0 to 1.5 eV": 0.49}, "shares_at_the_fermi_level_percent": {"Ru 4d": 71, "Sc 3d": 14, "As 4p": 8, "As 4s": 1, "the rest": 6}, "states_at_the_fermi_level_per_eV_per_atom_of_its_element": {"Sc 3d": 0.34, "Ru 4d": 0.98, "As 4s": 0.011, "As 4p": 0.13}}, "structure": {"cell": {"a": 8.101}, "sites": [["Sc", "8c", 0.25, 0.25, 0.25], ["Ru", "2a", 0, 0, 0], ["Ru", "12d", 0.25, 0, 0.5], ["As", "12e", 0.3121, 0, 0]], "relaxed_in": "r²SCAN", "starting_structure": "a calculated one from the Alexandria database"}, "ground_state": {"method": "r²SCAN", "program": "our DFT code", "energy_above_hull_meV_per_atom": 0, "magnetic_order": "ferromagnetic", "kind_of_order_is_decided_in_this_method": false}, "notes_on_the_results": {"notes": ["Within 1.5 eV of the Fermi level the density of states, per eV and atom and averaged over about 0.1 eV, is highest (1.23) at −0.85 eV. It stays above half of that from −1.73 to −0.63 eV, which reaches beyond those 1.5 eV. Within 1.5 eV of the Fermi level it is lowest (0.13) at −0.40 eV.", "The remaining notes are on the crystal's structure and ground state.", "The magnetic order is undecided, since the lowest states are too close to rank with confidence. DFT often gives a metal weak moments that the real one lacks, so this one's may not be real."]}, "run_times": {"this_property": ["Our DFT code, r²SCAN single point with density of states, 2 runs (17 atoms, 12×12×12 k-mesh for the density of states, spin-polarised): 47 s (6×6×6 k-mesh) and 88 s (10×10×10 k-mesh) on 16 vCPUs (AMD EPYC)."]}}